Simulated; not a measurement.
{"film": "amorphous In–Ga oxide (In:Ga = 1:2)", "defect": "one H in an oxygen vacancy", "method": "Plane-wave PAW DFT in VASP 6.6.1, with the potentials In_d, Ga_d_GW, Zn, O and H, at 450 eV, in a periodic amorphous cell of about 72 metal atoms, made self-consistent at the one k-point (¼, ¼, ¼). Each run begins with a rough one in PBEsol, which in a charged cell gives a BRMIX warning, as it starts from neutral atoms. Every run is a single point at a structure that r²SCAN relaxed in our DFT code, in a cell that a learned potential had quenched. A defect's structure is a minimum from a search about one site. It needn't be the lowest there, nor its charge the stable one. The cell has one defect for about 100 O, and a uniform background cancels any charge. Its O are matched to the perfect film's by the least movement, which also names any vacant site, and a distance from the defect is from the nearest of that site and its H. r²SCAN and LAK are meta-GGAs, and HSE06 is a screened hybrid. A shift is a core electron's binding energy, as XPS sees it, less its element's mean in the perfect cell. An initial-state shift has no hole, and is that of the depth of r²SCAN's 1s level, for the metals too. A shift with the hole comes from the cost in total energy of taking an electron from one atom's O 1s, In 3d, Ga 2p or Zn 2p shell and out of the cell, while the valence electrons relax, without spin, and the atoms and the other core electrons are held. That cost less the 1s level's depth is set against its mean over eight O, or two atoms of that metal, drawn at random from the perfect cell, and the difference is added to the initial-state shift. A defect's cell is aligned with the perfect one on the levels of the half of the atoms that lie furthest from the defect. The atoms described are any hydroxyl's O, the nearest metal to any H on metal and, where electrons are trapped, the nearby metal or pair of metals whose spheres gain most s electrons in r²SCAN. Beside an H, those must also match the metals that hold the electrons in our DFT code. If that leaves no O or no metal, the most changed one is added, which is that within 4 Å whose 1s level the defect moves most, up or down. In, Ga and Zn count as bonded to O within 2.65, 2.35 and 2.5 Å, and to H within 2.45, 2.2 and 2.25, and H to O within 1.3.", "film's_making": "The film is modelled by 8 cubic, periodic and stoichiometric cells of 180 atoms, with no surface and no hydrogen of their own. A learned potential cooled each from a melt, at 10 K/ps from 1,900 to 700 K, at no pressure. r²SCAN relaxed the cells to zero pressure, though a cube keeps a shear stress of about 1 GPa, and aged them: it put a vacancy (neutral, and +2) or a proton at each O, or a hydride beside each metal atom, relaxed, undid that and relaxed again, and kept any form that was over 0.04 eV lower with no O–O or metal–metal bond. A wider search can still find lower ones. A sputtered or ALD film isn't made so, and its structure may differ.", "known_errors": "An initial-state shift can have the wrong sign beside a defect: in our first 450 or so defects, r²SCAN's hole added 0.4 to 1.0 eV at a hydroxyl, and took 0.3 to 1.0 eV from a metal with trapped electrons, 0.2 ± 0.1 from a hydride's metal and 0.1 ± 0.2 from an O beside a vacancy. Beside a charged defect that was alone, with no free carriers, the shifts would be roughly 0.2 eV higher for each positive charge and lower for each negative one, which can be 100% of them, and that isn't added. The few drawn atoms leave the zero of the shifts with a hole unsure by about 0.04 eV, or 8% of a shift of 0.5 eV. In five defects' cells, a cutoff of 600 eV or four k-points moved r²SCAN's shifts by at most 0.01 eV, or 2% of their mean size. Between gases, such shifts were within about 5% of those of PySCF with all electrons, though each metal had only two or three gases. No larger cell was tried, and no second code has repeated a film.", "lab_check": "Against hydroxyls' measured O 1s shifts in eight crystalline hydroxides and oxyhydroxides, r²SCAN's were 14% (0.16 eV) off on average, mostly too small, which passes our bar of 25%. LAK's and HSE06's were 12% off. In amorphous InGaZnO₄, ZnGa₂O₄ and ZnAl₂O₄, seven separations of O 1s from a metal's line, less the same in that metal's own oxide, were 92% (0.23 eV) off in r²SCAN, which misses that bar, though the sources themselves scatter by 0.1 to 0.3 eV. The shifts of metal–metal bonds in GaSe and InSe had the right sign and were 33% too small, but are too few for a test. No shift at a vacancy or a hydride was checked.", "series": "XPS shifts: single H atoms in oxygen vacancies in amorphous In–Ga oxide (In:Ga = 1:2)", "cell": {"name": "cell 8, site 115", "atoms_with_no_defect": "In24 Ga48 O108", "side_Å": 13.18, "film's_density_g/cm³": 5.82}, "charge": "+1", "hydrogen_is": "H on metal", "metals_about_the_vacant_site_in_the_perfect_film": "In2Ga", "atoms_within_4_Å_of_the_defect_or_described_below,_by_their_numbers_in_this_cell,_xyz_in_Å": "the vacant site: 0.03 -0.08 -0.08; H 179: 0.00 0.00 0.00; Ga 59: 0.68 1.25 0.77; In 19: -1.80 -1.10 0.06; In 3: 0.60 -1.24 -2.02; O 143: -1.44 -0.66 -2.03; O 110: -0.87 -1.80 1.86; O 154: -0.61 2.52 0.92; O 133: -0.41 -2.76 -0.79; O 136: 2.46 -1.06 -1.13; O 139: 2.19 1.82 -0.24; O 172: 1.41 0.86 2.38; O 150: 1.37 0.96 -2.63; Ga 64: 3.13 0.65 -1.34; O 149: -3.29 0.33 0.99; Ga 33: 0.23 -3.25 1.38; O 83: -1.23 2.49 -2.17; O 93: 1.99 -3.06 0.86; Ga 63: 0.48 2.60 -2.63; In 12: -2.58 2.29 1.65", "atoms": [{"line": "O 1s of atom 143", "is": "the most changed O within 4 Å", "neighbours_(and_how_many_O_each_metal_has)": "Ga at 1.83 Å (4 O), In at 2.12 Å (5 O), In at 2.17 Å (5 O)", "from_the_defect_Å": 2.51, "in_the_perfect_film": "Ga at 1.78 Å (4 O), In at 2.12 Å (6 O), In at 2.22 Å (6 O)", "moved_from_there_Å": 0.16, "initial-state_shift_in_r²SCAN_eV": 0.31, "of_which_the_change_from_the_perfect_film_eV": 0.82, "shift_with_the_hole_eV": {"r²SCAN": 0.01, "LAK": -0.01, "HSE06": 0.03}}, {"line": "Ga 2p of atom 59", "is": "the nearest metal to an H on metal", "neighbours": "O at 1.81, 1.82 and 1.90 Å; H at 1.62 Å; nearest metal Ga at 3.15 Å", "from_the_defect_Å": 1.62, "in_the_perfect_film": "O at 1.78, 1.81, 1.83 and 1.91 Å; nearest metal Ga at 3.13 Å", "moved_from_there_Å": 0.06, "initial-state_shift_in_r²SCAN_eV": 0.47, "of_which_the_change_from_the_perfect_film_eV": 0.83, "shift_with_the_hole_eV": {"r²SCAN": 0.27, "LAK": 0.26, "HSE06": 0.29}}], "other_atoms_within_4_Å": {"columns": "the atom (and its neighbours), its distance from the defect in Å, its initial-state shift in r²SCAN, and the change in that from the perfect film, in eV", "rows": ["In 19 (5 O and 1 H, was 6 O) 2.10 0.76 0.79", "In 3 (5 O and 1 H, was 6 O) 2.32 0.68 0.86", "O 110 (InGa2) 2.73 0.87 0.52", "O 154 (In2Ga) 2.75 -0.01 0.18", "O 133 (In2Ga2) 2.80 0.53 0.38", "O 136 (InGa2) 2.82 0.19 0.41", "O 139 (Ga3) 2.86 0.86 0.21", "O 172 (In2Ga) 2.90 -0.08 0.19", "O 150 (InGa3) 3.06 0.47 0.21", "Ga 64 (5 O) 3.43 0.20 0.15", "O 149 (In4) 3.45 0.47 0.11", "Ga 33 (5 O) 3.49 0.25 0.19", "O 83 (Ga2) 3.53 -0.93 0.04", "O 93 (In2Ga) 3.69 -0.56 0.08", "Ga 63 (4 O) 3.72 -0.10 0.09", "In 12 (5 O) 3.82 0.42 0.03"]}, "initial-state_shifts_in_r²SCAN_of_the_cell's_107_O": {"mean_change_from_the_perfect_film_of_the_11_within_4_Å_eV": 0.29, "greatest_eV": {"here": 0.99, "at_the_same_sites_in_the_perfect_film": 0.97}, "number_over_+0.8_eV": {"here": 5, "at_the_same_sites_in_the_perfect_film": 3}}, "rough_addition_to_the_shifts_beside_the_defect_if_it_were_alone,_with_no_background_or_free_carriers,_as_a_point_charge_in_the_film's_calculated_static_permittivity_eV": 0.2, "mean_seconds_for_one_hole_on_16_vCPUs,_with_the_last_two_starting_from_r²SCAN's_orbitals": {"the start in PBEsol": 266, "r²SCAN": 390, "LAK": 484, "HSE06": 2457}, "run_times": ["r²SCAN ground state, with core levels and field gradients, in VASP, 2 runs (180 atoms): 784 to 852 s each on 16 vCPUs (AMD EPYC, Intel Xeon).", "single points with a core hole in r²SCAN, then LAK, then HSE06, in VASP, 2 runs (180 atoms): 3,168 to 4,028 s each on 16 vCPUs (Intel Xeon).", "LAK ground state, with core levels and field gradients, in VASP (180 atoms): 830 s on 16 vCPUs (AMD EPYC).", "HSE06 ground state, with core levels and field gradients, in VASP (180 atoms): 4,307 s on 16 vCPUs (AMD EPYC)."]}